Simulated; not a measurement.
{"property": "adsorption energy", "adsorbate": "Zr(NMe2)4", "adsorbate_name": "tetrakis(dimethylamido)zirconium", "adsorbate_formula": "C8H24N4Zr", "surface": "bare monoclinic HfO₂(-111)", "series": ["Adsorption of compounds of Zr on bare monoclinic HfO₂(-111), changing the ligands", "Adsorption of the compounds M(NMe2)4 on bare monoclinic HfO₂(-111), changing the central atom M", "Adsorption of Zr(NMe2)4 on bare oxides, changing the oxide", "Adsorption of Zr(NMe2)4 on monoclinic HfO₂(-111), changing how the surface is ended"], "definition": "The energy of the slab with one adsorbate, less those of the relaxed clean slab and the free adsorbate, so that a negative one means binding. It has no zero-point, thermal or spin–orbit term.", "method": "Plane-wave PAW DFT, with a dipole correction and Gaussian smearing of 0.01 eV, extrapolated to none. r²SCAN+rVV10 relaxed the slabs at a cutoff of 570 eV with the Γ point. rev-vdW-DF2, RPBE-D3, HSE06-D3 and ωB97M-V are self-consistent single points on those structures, at 510 eV (570 for ωB97M-V). D3 is the dftd3 library's, with zero damping for RPBE and Becke–Johnson damping for HSE06. The free adsorbate is in a box, at Γ, relaxed from a conformer that the learned potential OrbMol chose. The DFT code's cutoffs are the middle of a smooth edge, and its single points have its search for lower electronic states. The slab's runs have no spin, and that with the adsorbate was tested for a magnetic state.", "slab": "The slab was cut from the bulk crystal, with 3 trilayers, of which the lowest is held. Its back is bare and relaxed. Its cell has 72 O and 36 Hf, and one adsorbate on one side, which is 0.76 per nm².", "search": "The learned potential PET-MAD with D3 and another learned potential proposed poses from 240 starts and 48 further moves. DFT took a few steps in 10 trials, and went on to relax 4. The search was for the whole molecule, and didn't look for its reactions, whose products may lie much lower. Starts were put in contact, so a barrier may lie between the gas and a structure here.", "known_errors": "Against 25 measured energies of small molecules on bare MgO, TiO₂ and ZnO, r²SCAN+rVV10 passed our check. It missed them by 0.12 eV on average (20% of their mean), always binding too strongly, and changes between like cases by 0.08 eV (23%). The other methods' errors in the energies were 9% in rev-vdW-DF2, 17% in RPBE-D3, 24% in HSE06-D3 and 19% in ωB97M-V. None of those adsorbates had Zr, so this case counts as unchecked. In 76 adsorptions of molecules on silicon and, less often, its oxide and nitride, mostly weak ones, the mean differences from our values corrected to CCSD(T) were 8% (0.05 eV) for r²SCAN+rVV10, 10% for rev-vdW-DF2, 12% for ωB97M-V, 15% for RPBE-D3 and 17% for HSE06-D3. In 70 random cases, two searches that were at least as thorough as this one differed by over 0.05 eV in five (by up to 1.2 eV, or about 50%), and in a sixth only one of them found a minimum with the molecule whole. So a lower structure is missed in a few per cent or more. In 25 cases, 1.3 to 2 times the area moved the energy by 0.02 eV on average (1%), and 0.19 at most. In 27 cases on nine crystalline faces, a slab half as thick again moved it by 0.01 eV on average (1%) and 0.08 at most, but on rutile TiO₂(110) the thickness moved it by up to 0.3 eV (12%).", "adsorption_energy_eV": {"r²SCAN+rVV10": -3.87, "rev-vdW-DF2": -3.16, "RPBE-D3": -3.02, "HSE06-D3": -4.03, "ωB97M-V": -4.21}, "agreement": "The 5 functionals agree on the sign. They span 1.19 eV, or 31% of r²SCAN+rVV10's value.", "log10_of_the_desorption_rate_per_s": {"about": "Only an estimate, which takes the binding energy for the barrier. Its prefactor of 1e16 per second is assumed, and could be off by two or three powers of ten. Each 0.1 eV of error in the energy is about another, and r²SCAN+rVV10 mostly binds too strongly, so the true rate is probably higher, and may lie outside the range. A reaction may come first.", "150 °C": {"r²SCAN+rVV10": -30, "range_over_the_functionals": [-34, -20]}, "300 °C": {"r²SCAN+rVV10": -18, "range_over_the_functionals": [-21, -11]}}, "in_r²SCAN+rVV10": {"geometry": {"about": "A bond here is a distance within 0.4 Å of the sum of two covalent radii, or 0.3 Å with H.", "binding": "Its Zr is bonded to 2 O of the surface; 2 of its N are each bonded to 1 Hf of the surface.", "bonds_to_the_surface": {"adsorbate Zr (which had bonds to 4 N) to surface O (which had bonds to 2 Hf)": {"ang": [2.18], "bond_index_ICOBI": [0.51]}, "adsorbate N (which had bonds to 2 C and 1 Zr) to surface Hf (which had bonds to 6 O)": {"ang": [2.28, 2.32], "bond_index_ICOBI": [0.47, 0.47]}, "adsorbate Zr (which had bonds to 4 N) to surface O (which had bonds to 3 Hf)": {"ang": [2.42], "bond_index_ICOBI": [0.27]}}, "height_of_its_lowest_N_over_the_outermost_O_ang": 1.07, "its_most_changed_bonds_free_and_adsorbed_ang": {"Zr–N": [[2.058, 2.311], [2.058, 2.246], [2.058, 2.085], [2.059, 2.065]], "C–N": [[1.443, 1.474], [1.443, 1.463], [1.448, 1.463], [1.448, 1.459]], "C–H": [[1.101, 1.115], [1.101, 1.09], [1.092, 1.084], [1.1, 1.094]]}, "largest_move_in_the_slab_but_for_H_ang": {"O": 0.27}, "shortest_distance_to_its_periodic_images_ang": 4.06}, "parts_of_the_energy_eV": {"straining_the_slab": 1.36, "straining_the_adsorbate": 2.35, "between_its_periodic_images_without_the_slab": -0.01, "joining_the_two_in_those_shapes": -7.57}, "rVV10's_term_within_the_whole_eV": -1.16, "bader_charges_e": {"net_on_the_adsorbate's_atoms": 0.09, "at_its_closest_bonds_before_and_after": {"surface O (which had bonds to 2 Hf)": [-1.25, -1.34], "adsorbate N (which had bonds to 2 C and 1 Zr)": [-1.26, -1.27], "surface Hf (which had bonds to 6 O)": [2.69, 2.69], "adsorbate Zr (which had bonds to 4 N)": [2.36, 2.5]}}, "dipole_of_the_free_adsorbate_debye": 0.03, "shift_of_the_vacuum_level_on_adsorption_eV": -0.64, "other_relaxed_structures": [{"binding": "Its Zr is bonded to 2 O of the surface; 2 of its N are each bonded to 1 Hf of the surface.", "closest_bonds": ["adsorbate Zr (which had bonds to 4 N) to surface O (which had bonds to 2 Hf), 2.19 Å", "adsorbate N (which had bonds to 2 C and 1 Zr) to surface Hf (which had bonds to 6 O), 2.28 Å"], "energy_from_the_same_zero_eV": -3.77}], "structure": {"about": "In Å, from the slab's nearest atom, with z along the outward normal.", "cell_ang": [[11.87, 0.0, 0.0], [-4.945, 11.033, 0.0], [0.0, 0.0, 33.0]], "adsorbate": ["Zr -1.31 -0.75 1.58", "C 0.28 -3.33 1.16", "N -1.13 -2.98 1.01", "C -1.86 -3.90 1.90", "H 0.58 -3.40 2.21", "H 0.49 -4.35 0.76", "H 0.95 -2.59 0.71", "H -1.62 -4.95 1.64", "H -2.93 -3.77 1.82", "H -1.56 -3.76 2.95", "C 1.50 -0.17 2.84", "N 0.18 -0.74 3.01", "C 0.09 -1.47 4.26", "H 2.28 -0.95 2.89", "H 1.59 0.32 1.87", "H 1.73 0.56 3.63", "H -0.87 -1.97 4.37", "H 0.22 -0.80 5.13", "H 0.88 -2.23 4.33", "C -3.26 1.76 1.71", "N -1.90 1.40 1.32", "C -0.97 2.33 1.97", "H -3.99 1.13 1.19", "H -3.49 2.80 1.46", "H -3.42 1.61 2.78", "H -1.08 2.29 3.06", "H 0.06 2.09 1.72", "H -1.17 3.37 1.66", "C -4.34 -1.63 2.16", "N -3.07 -1.14 2.63", "C -3.19 -0.69 4.01", "H -4.27 -2.06 1.16", "H -4.74 -2.42 2.80", "H -5.10 -0.83 2.13", "H -2.29 -0.16 4.34", "H -4.04 -0.01 4.14", "H -3.35 -1.53 4.70"], "nearest_atoms_of_the_slab": ["O 0.00 0.00 0.00", "Hf -1.50 1.24 -0.92", "Hf -2.01 -2.90 -1.14", "O -2.58 3.11 -0.68", "O -2.63 -0.77 -0.45", "Hf 1.09 -4.04 -1.57", "O -0.84 -4.65 -1.25", "O -0.05 -2.27 -1.49", "O -3.26 -4.46 -0.54", "O -6.17 -3.46 -0.09", "O -0.12 2.77 -0.96", "O -5.50 3.93 -0.10", "O 2.99 -4.45 -0.67", "O -5.62 1.41 -1.21", "O 3.00 -0.69 -0.53", "Hf -2.11 -6.28 -1.02", "Hf 1.16 -0.62 -1.59", "Hf -4.50 -0.38 -1.47", "O -4.04 -2.36 -1.95", "Hf -4.46 3.10 -1.55", "Hf -1.37 4.60 -1.29", "O -6.42 -0.90 -0.99", "O 2.34 -2.47 -2.24", "O -3.27 1.17 -2.18", "O 1.51 -6.01 -2.09", "Hf -5.08 -4.28 -1.52", "Hf 4.18 -2.58 -0.99", "O 0.66 5.09 -1.25"]}}, "orbital_levels_from_the_vacuum_eV": {"about": "A thin slab's edges differ from a thick crystal's, and may be those of either face. An empty level within 1.2 eV of the vacuum is left out.", "r²SCAN+rVV10": {"clean_slab_over_the_whole_zone": {"highest_filled": -6.84, "lowest_empty": -2.36}, "free_adsorbate": {"highest_filled": -4.71}, "clean_slab_on_the_mesh": {"highest_filled": -6.86, "lowest_empty": -2.3}, "with_the_adsorbate_on_the_mesh": {"highest_filled": -4.77, "lowest_empty": -1.72, "shares_of_those_on_the_adsorbate": [0.97, 0.09]}}, "HSE06": {"clean_slab_over_the_whole_zone": {"highest_filled": -7.52, "lowest_empty": -1.91}, "free_adsorbate": {"highest_filled": -5.35}, "with_the_adsorbate_on_the_mesh": {"highest_filled": -5.35, "lowest_empty": -1.33, "shares_of_those_on_the_adsorbate": [0.98, 0.09]}}}, "runs_below": "They are those on the slab with its adsorbate, and any that ran out of memory. The references' had like inputs, and are left out with their warnings. The first steps were stopped after six on purpose, which the DFT code can call a failure.", "run_times": ["run in the DFT code that needed more memory, 3 runs: 66 to 237 s each on 8 vCPUs (AMD EPYC).", "relaxations with a learned potential, and not DFT (145 atoms): 65 s on one shared H100.", "search for poses with the learned potential PET-MAD-S 1.6.0 and D3 (145 atoms): 2,672 s on 16 vCPUs (AMD EPYC).", "r²SCAN+rVV10 first steps from several poses in the DFT code, 3 runs (145 atoms): 447 to 930 s each on 8 vCPUs (AMD EPYC).", "r²SCAN+rVV10 relaxation, 4 runs (145 atoms): 108 to 493 s each on 8 vCPUs (AMD EPYC).", "r²SCAN+rVV10 single point, 2 runs (145 atoms): 365 to 401 s each on 16 vCPUs (AMD EPYC).", "rev-vdW-DF2 and RPBE single points (145 atoms): 61 s on 8 vCPUs (AMD EPYC).", "HSE06 single point (145 atoms): 19 s on one H200.", "ωB97M-V single point (145 atoms): 37 s on one H200."]}